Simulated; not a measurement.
{"formula": "NiMnFeSe3", "space_group": "P2_1/m", "property": "Bader charges", "method": {"name": "r²SCAN+rVV10, with Bader's analysis of the density", "program": "our DFT code", "known_error": "In our tests on over 100 crystals, our DFT code's and VASP's mean charges of an element differed by 0.01 e in the median, and by about 0.3 e at most, in perchlorates, where our DFT code's match a calculation with all the electrons."}, "notes": ["Sites are numbered by element in the order of the structure's list, and are given only where an element's atoms differ by 0.05 e or more.", "A Bader charge is not an oxidation state: in a salt it's usually smaller, and in an alloy it also counts how the atoms share the space.", "Our own script averages the atoms' charges, and gives any maximum of the density on a bond between two like atoms of a non-metal or metalloid to those atoms.", "Electrons between the atoms, as in an electride, count as an atom's unless the density has a maximum there.", "The remaining notes are on the crystal's structure and ground state.", "Without a U, r²SCAN+rVV10 can turn an insulating sulfide or selenide with moments into a metal, as r²SCAN did GaV₄S₈ in our tests, though most such metals had no gap in HSE06 either.", "r²SCAN+rVV10 can give a metal moments that are too large, or that the real one lacks, and can choose the wrong order."], "structure": {"cell": {"a": 6.847, "b": 3.658, "c": 9.673, "beta": 102.36}, "sites": [["Ni", "2e", 0.0529, 0.25, 0.4253], ["Mn", "2e", 0.2178, 0.25, 0.7007], ["Fe", "2e", 0.5902, 0.25, 0.0853], ["Se", "2e", 0.5779, 0.25, 0.8256], ["Se", "2e", 0.7328, 0.25, 0.4975], ["Se", "2e", 0.9446, 0.25, 0.1757]], "relaxed_in": "r²SCAN+rVV10", "starting_structure": "a calculated one from the Open Quantum Materials Database"}, "values": {"mean_charges_e": {"Ni": 0.24, "Mn": 1.03, "Fe": 0.74, "Se": -0.67}, "charges_of_unlike_sites_e": {"Se1": -0.74, "Se2": -0.55, "Se3": -0.71}, "mean_basin_volumes_Å3": {"Ni": 11.8, "Mn": 11.3, "Fe": 12.3, "Se": 27.7}}, "ground_state": {"method": "r²SCAN+rVV10", "program": "our DFT code", "energy_above_hull_meV_per_atom": 87, "magnetic_order": "antiferromagnetic"}, "run_times": {"this_property": ["Our DFT code, r²SCAN+rVV10 single point with Bader charges (24 atoms, 192 k-points, spin-polarised): 1.9 min on 16 vCPUs (AMD EPYC)."]}}